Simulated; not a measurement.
{"material": "NiSi on InAs(110)", "family": "semiconductors under one contact", "design": {"semiconductor": "InAs", "face": "(110)", "contact": "NiSi"}, "name": "NiSi on InAs(110)", "semiconductor": "InAs", "semiconductor_face": "(110)", "contact": "NiSi", "contact_structure": "MnP type", "contact_space_group": "Pnma", "spin": "none, so any magnetic order is left out", "terminating_element": null, "segregated_element": null, "method": "Periodic cells of alternating semiconductor and contact, each with two interfaces and its own orientation of the contact, which takes the strain. The learned potential PET-MAD chose each cell's endings and arrangement. Our DFT code then relaxed all but the semiconductor's middle in r²SCAN (PAW, 480 eV). A barrier joins r²SCAN's Fermi level to the bulk's HSE06 band edges through the electrostatic potential in that middle, with spin–orbit coupling in the valence edge. It and the interface energy are means of the cell's two interfaces. The interface energy is against the bulk semiconductor and the strained contact, whose strain energy is the learned potential's, at the chemical potentials given, and against the pure element for any added atoms. A relaxation has settled once its forces are under 0.12 eV/Å and the next step promises under 0.03 eV, or once they are under 0.35 eV/Å and two steps have gained under 0.03 eV.", "check_against_measurements": {"summary": "The calculated electron barriers were compared with 84 published values, for cleanly laid metals and a few silicides on 16 semiconductors, and their difference between two semiconductors under one contact was 0.42 eV off (root mean square), or 0.38 eV without two partly finished cases. Diamond, SiC, GaN and ZnO were then set aside, as their barriers had been 0.6 to 1.2 eV off in separate checks of changing the contact, and on the other eleven it was 0.30 eV off, against 0.58 eV for predicting none, with barriers that were 0.16 eV too low on average, and nearly 0.4 eV on ZnS, ZnTe and CdTe. The difference between two contacts on one III–V crystal was worse than predicting none, and so was that between two nitrides or other such compounds on Si or Ge. On Ge, counting a later comparison, six of the seven contacts that were calculated under 0.35 eV measure 0.49 to 0.60. The ordered alloys, InAs, GaSb, AlSb, AlP, BP, BAs, BeTe, CdSe, the polar faces of CdS, compound contacts on any of these but Si and Ge, hole barriers, interface energies and the effect of changing the face are unchecked.", "properties": {"electron barrier": {"bar": "missed, with an error in a change of 0.42 eV, against a bar of 0.40 and 1.50 for predicting no change, once two partly finished cases are counted", "least_change_taken_as_resolved": "0.45 eV"}}, "failed": {"a barrier's change between two contacts on one III–V crystal": "an error in a change of 0.22 eV, against a bar of 0.40 and 0.17 for predicting no change", "a barrier's change between two nitrides or other such compounds on Si or Ge": "an error in a change of 0.36 eV, against a bar of 0.40 and 0.26 for predicting no change"}}, "notes": ["arsenic's chemical potential is against its layers as r²SCAN relaxed them, which lie much further apart than in grey arsenic", "every interface is clean and at 0 K; the search lets the outer 3 to 4 Å of each crystal mix, which for a reactive metal can take up most or all of the contact, as that may be only 11 Å thick", "the search is short and can miss the lowest arrangement, and the barriers have no image lowering or band bending", "the k-mesh is shifted to leave out the zone's centre, so states at a band's very edge aren't sampled; a negative barrier means that the Fermi level lies in the band, and its size is rough", "VASP supplied the band edges' small steps from the k-mesh to the true extrema, and the spin–orbit shift"], "caution": "Some of these results are doubtful; see the notes after them.", "electron_barrier_eV": -0.47, "hole_barrier_eV": 0.72, "hse06_band_gap_eV": 0.25, "interface_energy_J_per_m2": 1.18, "values_are": "means over the cells", "cells_without_a_result": 0, "barrier_standard_error_eV": 0.1, "barrier_standard_error_is": "from the 0.14 eV by which such a contact's cells usually scatter", "chemical_potentials_against_the_elements_eV": {"In": -0.39, "As": -0.39, "Ni": -0.48, "Si": -0.48}, "cells": [{"contact_face": "(001)", "contact_strains_percent": [5.3, -2.3], "area_angstrom2": 52.8, "formula": "As26In27Ni30Si24", "electron_barrier_eV": -0.44, "hole_barrier_eV": 0.69, "interface_energy_J_per_m2": 1.17, "k_mesh": [4, 4, 1], "largest_force_eV_per_angstrom": 0.076, "relaxation_settled": true, "thickest_mixed_layer_angstrom": 0.0, "contact_atoms": 54, "contact_atoms_over_3.6_angstrom_from_the_semiconductors": 30, "structure_from_the_learned_potential": {"lattice_angstrom": [[0.0, 6.108, 0.0], [-8.638, 0.0, 0.0], [-2.834, -2.044, 40.334]], "species": ["Ni", "Ni", "Ni", "Si", "Si", "Si", "Si", "Si", "Si", "Ni", "Ni", "Ni", "Ni", "Ni", "Ni", "As", "In", "As", "In", "In", "As", "In", "In", "As", "In", "As", "As", "In", "In", "As", "In", "As", "In", "As", "In", "As", "In", "As", "In", "As", "In", "As", "In", "As", "In", "As", "In", "As", "In", "As", "In", "As", "As", "In", "As", "In", "In", "As", "In", "As", "As", "In", "As", "In", "In", "As", "In", "As", "Ni", "Ni", "Ni", "Ni", "Ni", "Ni", "Si", "Si", "Si", "Si", "Si", "Si", "Ni", "Ni", "Ni", "Ni", "Ni", "Ni", "Si", "Si", "Si", "Si", "Si", "Si", "Ni", "Ni", "Ni", "Ni", "Ni", "Ni", "Si", "Si", "Si", "Si", "Si", "Si", "Ni", "Ni", "Ni"], "cartesian_positions_angstrom": [[-6.729, 2.624, -16.239], [-0.967, 0.62, -16.19], [-3.842, 4.665, -16.174], [-6.158, 4.9, -15.694], [-0.416, 2.856, -15.652], [-3.273, 0.816, -15.59], [-8.636, 5.362, -14.716], [-5.791, 1.27, -14.668], [-2.928, 3.395, -14.488], [-5.265, 3.501, -14.179], [-8.071, 1.521, -14.104], [-2.22, 5.633, -14.05], [-6.676, 5.578, -13.539], [-0.841, 3.588, -13.528], [-3.855, 1.497, -13.484], [-7.22, 3.404, -12.842], [-4.151, 5.14, -12.413], [-1.905, 1.883, -12.258], [-0.283, 5.85, -11.926], [-6.031, 1.186, -11.688], [-4.248, 4.546, -9.8], [-2.131, 2.969, -9.748], [-6.471, 3.136, -9.675], [-0.028, 4.6, -9.614], [-4.31, 6.091, -7.588], [-2.166, 1.51, -7.562], [-6.462, 1.531, -7.56], [-8.636, 0.046, -7.49], [-2.16, 3.054, -5.399], [-4.319, 4.581, -5.399], [-6.478, 3.054, -5.399], [0.0, 4.581, -5.399], [0.0, 0.0, -3.239], [-2.16, 1.527, -3.239], [-4.319, 0.0, -3.239], [-6.478, 1.527, -3.239], [-6.478, 3.054, -1.08], [0.0, 4.581, -1.08], [-2.16, 3.054, -1.08], [-4.319, 4.581, -1.08], [-4.319, 0.0, 1.08], [-6.478, 1.527, 1.08], [0.0, 0.0, 1.08], [-2.16, 1.527, 1.08], [-2.16, 3.054, 3.239], [-4.319, 4.581, 3.239], [-6.478, 3.054, 3.239], [0.0, 4.581, 3.239], [0.0, 0.0, 5.399], [-2.16, 1.527, 5.399], [-4.319, 0.0, 5.399], [-6.478, 1.527, 5.399], [-4.304, 4.542, 7.516], [-6.504, 3.074, 7.536], [-0.017, 4.592, 7.581], [-2.137, 3.026, 7.579], [-4.319, 0.067, 9.556], [-6.506, 1.497, 9.674], [-0.006, 6.078, 9.758], [-2.142, 1.524, 9.805], [-4.368, 4.57, 11.617], [-6.453, 2.952, 11.85], [-8.572, 4.52, 11.924], [-2.175, 3.125, 11.92], [-4.474, 5.82, 13.883], [-6.079, 1.826, 14.311], [-8.613, 5.346, 14.439], [-2.621, 3.138, 14.648], [-4.986, 3.612, 15.435], [-2.416, 5.409, 15.491], [-8.062, 1.569, 15.481], [-3.759, 1.46, 15.936], [-6.481, 5.692, 15.922], [-0.834, 3.477, 16.135], [-7.112, 3.484, 16.356], [-1.482, 1.21, 16.417], [-4.302, 5.356, 16.677], [-7.546, 0.814, 17.532], [-4.664, 2.838, 17.559], [-1.789, 4.86, 17.628], [-8.093, 4.676, 18.061], [-2.371, 2.568, 18.108], [-5.25, 0.63, 18.112], [-6.679, 2.645, 18.673], [-3.796, 4.639, 18.795], [-0.915, 0.581, 18.72], [-0.362, 2.866, 19.192], [-6.132, 4.909, 19.244], [-3.255, 0.818, 19.267], [-8.593, 5.349, 20.27], [-5.737, 1.3, 20.284], [-2.829, 3.269, 20.306], [-2.302, 5.56, 20.788], [-8.048, 1.523, 20.774], [-5.166, 3.559, 20.797], [-0.834, 3.546, 21.42], [-6.612, 5.596, 21.44], [-3.746, 1.504, 21.464], [-7.142, 3.303, 21.947], [-4.296, 5.352, 21.965], [-1.4, 1.256, 21.913], [-1.802, 4.891, 22.974], [-7.563, 0.838, 22.994], [-4.699, 2.87, 23.006], [-8.094, 4.663, 23.48], [-5.253, 0.588, 23.546], [-2.357, 2.612, 23.463]]}, "structure_relaxed_in_r2scan": {"lattice_angstrom": [[0.0, 6.108, 0.0], [-8.638, 0.0, 0.0], [-2.833, -2.059, 40.359]], "species": ["Ni", "Ni", "Ni", "Si", "Si", "Si", "Si", "Si", "Si", "Ni", "Ni", "Ni", "Ni", "Ni", "Ni", "As", "In", "As", "In", "In", "As", "In", "In", "As", "In", "As", "As", "In", "In", "As", "In", "As", "In", "As", "In", "As", "In", "As", "In", "As", "In", "As", "In", "As", "In", "As", "In", "As", "In", "As", "In", "As", "As", "In", "As", "In", "In", "As", "In", "As", "As", "In", "As", "In", "In", "As", "In", "As", "Ni", "Ni", "Ni", "Ni", "Ni", "Ni", "Si", "Si", "Si", "Si", "Si", "Si", "Ni", "Ni", "Ni", "Ni", "Ni", "Ni", "Si", "Si", "Si", "Si", "Si", "Si", "Ni", "Ni", "Ni", "Ni", "Ni", "Ni", "Si", "Si", "Si", "Si", "Si", "Si", "Ni", "Ni", "Ni"], "cartesian_positions_angstrom": [[-6.71, 2.638, -16.252], [-0.952, 0.632, -16.192], [-3.832, 4.68, -16.179], [-6.166, 4.922, -15.688], [-0.413, 2.886, -15.649], [-3.27, 0.856, -15.577], [-8.643, 5.358, -14.721], [-5.783, 1.265, -14.703], [-2.93, 3.4, -14.492], [-5.272, 3.511, -14.183], [-8.065, 1.536, -14.134], [-2.221, 5.67, -14.05], [-6.671, 5.614, -13.54], [-0.866, 3.602, -13.516], [-3.893, 1.507, -13.467], [-7.245, 3.431, -12.912], [-4.14, 5.137, -12.437], [-1.934, 1.875, -12.281], [-0.21, 5.876, -11.925], [-6.034, 1.226, -11.712], [-4.253, 4.569, -9.804], [-2.158, 2.942, -9.771], [-6.455, 3.114, -9.66], [-0.048, 4.554, -9.63], [-4.306, 6.093, -7.597], [-2.163, 1.511, -7.554], [-6.47, 1.518, -7.536], [-8.642, 0.014, -7.531], [-2.16, 3.054, -5.399], [-4.319, 4.581, -5.399], [-6.478, 3.054, -5.399], [0.0, 4.581, -5.399], [0.0, 0.0, -3.239], [-2.16, 1.527, -3.239], [-4.319, 0.0, -3.239], [-6.478, 1.527, -3.239], [-6.478, 3.054, -1.08], [0.0, 4.581, -1.08], [-2.16, 3.054, -1.08], [-4.319, 4.581, -1.08], [-4.319, 0.0, 1.08], [-6.478, 1.527, 1.08], [0.0, 0.0, 1.08], [-2.16, 1.527, 1.08], [-2.16, 3.054, 3.239], [-4.319, 4.581, 3.239], [-6.478, 3.054, 3.239], [0.0, 4.581, 3.239], [0.0, 0.0, 5.399], [-2.16, 1.527, 5.399], [-4.319, 0.0, 5.399], [-6.478, 1.527, 5.399], [-4.306, 4.539, 7.502], [-6.508, 3.073, 7.547], [-0.024, 4.59, 7.569], [-2.141, 3.016, 7.597], [-4.325, 0.038, 9.576], [-6.51, 1.486, 9.656], [-0.019, 6.068, 9.769], [-2.157, 1.522, 9.812], [-4.395, 4.552, 11.622], [-6.496, 2.95, 11.835], [-8.6, 4.525, 11.919], [-2.196, 3.119, 11.965], [-4.478, 5.843, 13.886], [-6.091, 1.866, 14.261], [-8.643, 5.369, 14.454], [-2.605, 3.096, 14.685], [-4.967, 3.615, 15.417], [-2.426, 5.392, 15.472], [-8.06, 1.583, 15.456], [-3.74, 1.462, 16.0], [-6.483, 5.694, 15.941], [-0.829, 3.475, 16.146], [-7.104, 3.486, 16.336], [-1.464, 1.183, 16.436], [-4.294, 5.328, 16.694], [-7.548, 0.84, 17.511], [-4.657, 2.874, 17.562], [-1.803, 4.859, 17.621], [-8.084, 4.671, 18.05], [-2.345, 2.559, 18.119], [-5.229, 0.642, 18.095], [-6.677, 2.639, 18.666], [-3.788, 4.637, 18.827], [-0.896, 0.575, 18.715], [-0.359, 2.878, 19.208], [-6.128, 4.927, 19.25], [-3.25, 0.835, 19.293], [-8.586, 5.346, 20.262], [-5.727, 1.306, 20.269], [-2.825, 3.259, 20.314], [-2.307, 5.566, 20.791], [-8.043, 1.53, 20.771], [-5.165, 3.578, 20.795], [-0.829, 3.555, 21.425], [-6.607, 5.607, 21.448], [-3.759, 1.507, 21.49], [-7.133, 3.3, 21.96], [-4.285, 5.348, 21.993], [-1.396, 1.249, 21.921], [-1.799, 4.903, 22.969], [-7.549, 0.85, 22.992], [-4.705, 2.888, 23.007], [-8.082, 4.661, 23.484], [-5.243, 0.582, 23.569], [-2.348, 2.602, 23.463]]}}, {"contact_face": "(101)", "contact_strains_percent": [5.3, -1.0], "area_angstrom2": 79.1, "formula": "As42In42Ni50Si48", "electron_barrier_eV": -0.51, "hole_barrier_eV": 0.76, "interface_energy_J_per_m2": 1.2, "rough_electron_barriers_at_the_semiconductors_upper_and_lower_faces_from_the_field_in_its_middle_eV": [-0.57, -0.45], "k_mesh": [4, 4, 1], "largest_force_eV_per_angstrom": 0.051, "relaxation_settled": true, "thickest_mixed_layer_angstrom": 0.0, "contact_atoms": 98, "contact_atoms_over_3.6_angstrom_from_the_semiconductors": 66, "structure_from_the_learned_potential": {"lattice_angstrom": [[4.319, 6.108, 0.0], [-8.638, 6.108, 0.0], [1.331, -1.382, 45.138]], "species": ["Ni", "Ni", "Si", "Ni", "Ni", "Ni", "Ni", "Si", "Si", "Si", "Si", "Si", "Si", "Si", "Si", "Ni", "Si", "Si", "Si", "Ni", "Ni", "Ni", "Ni", "Ni", "Ni", "As", "In", "In", "As", "As", "In", "In", "In", "As", "As", "As", "In", "As", "As", "In", "In", "As", "In", "As", "In", "As", "In", "As", "In", "In", "As", "In", "As", "In", "As", "In", "As", "In", "As", "In", "As", "In", "As", "In", "As", "In", "As", "In", "As", "In", "As", "In", "As", "In", "As", "In", "As", "In", "As", "In", "As", "In", "As", "In", "As", "In", "As", "As", "In", "In", "As", "In", "As", "In", "As", "In", "As", "As", "In", "As", "In", "As", "In", "As", "In", "In", "In", "As", "As", "Ni", "Ni", "Ni", "Ni", "Ni", "Ni", "Si", "Si", "Si", "Ni", "Si", "Si", "Si", "Si", "Si", "Si", "Si", "Si", "Si", "Ni", "Ni", "Ni", "Ni", "Ni", "Ni", "Ni", "Ni", "Ni", "Ni", "Ni", "Ni", "Si", "Si", "Si", "Si", "Si", "Si", "Si", "Si", "Si", "Si", "Si", "Si", "Ni", "Ni", "Ni", "Ni", "Ni", "Ni", "Ni", "Ni", "Ni", "Ni", "Ni", "Ni", "Si", "Si", "Si", "Si", "Si", "Si", "Si", "Si", "Si", "Si", "Si", "Si", "Ni", "Ni", "Ni", "Ni", "Ni", "Ni"], "cartesian_positions_angstrom": [[-1.329, 3.366, -18.28], [-7.109, 7.37, -18.255], [1.62, 7.553, -18.225], [-4.252, 5.385, -18.16], [-0.696, 7.325, -18.205], [2.185, 5.278, -18.205], [-3.582, 9.389, -18.182], [-4.152, 11.641, -18.103], [-1.236, 9.589, -18.053], [-5.875, 9.181, -17.45], [-2.928, 7.287, -17.34], [-0.014, 5.094, -17.347], [0.222, 2.489, -16.681], [-2.639, 4.488, -16.59], [-5.68, 6.567, -16.55], [-2.061, 2.287, -16.223], [-2.949, 10.33, -16.171], [2.719, 6.252, -16.164], [0.041, 8.152, -16.141], [-7.937, 6.391, -16.016], [-5.071, 4.218, -15.938], [-1.241, 6.313, -15.931], [1.628, 4.253, -15.842], [-4.433, 8.659, -15.813], [-3.713, 6.214, -15.555], [-4.793, 10.861, -14.526], [-6.648, 8.114, -14.411], [-2.2, 8.228, -14.381], [-0.065, 5.022, -14.338], [-4.144, 4.643, -13.836], [-1.941, 3.16, -13.841], [0.057, 6.171, -11.938], [-4.363, 12.1, -11.894], [-6.548, 7.564, -11.862], [-2.127, 7.67, -11.829], [-2.074, 1.527, -11.808], [-4.317, 6.173, -11.733], [0.012, 4.636, -9.769], [-4.333, 10.607, -9.741], [2.097, 3.054, -9.709], [-2.106, 9.204, -9.683], [-4.273, 4.588, -9.644], [-2.108, 3.076, -9.657], [-6.493, 7.621, -7.573], [-4.325, 12.19, -7.57], [-2.146, 7.639, -7.562], [0.01, 6.111, -7.553], [2.176, 7.624, -7.546], [-4.31, 6.134, -7.514], [-2.16, 9.162, -5.399], [-4.319, 4.581, -5.399], [-6.478, 9.162, -5.399], [-4.319, 10.689, -5.399], [-2.16, 3.054, -5.399], [0.0, 4.581, -5.399], [-4.319, 6.108, -3.239], [-2.16, 7.635, -3.239], [-8.638, 6.108, -3.239], [-6.478, 7.635, -3.239], [0.0, 6.108, -3.239], [-2.16, 1.527, -3.239], [-2.16, 9.162, -1.08], [-4.319, 4.581, -1.08], [-6.478, 9.162, -1.08], [-4.319, 10.689, -1.08], [-2.16, 3.054, -1.08], [0.0, 4.581, -1.08], [-4.319, 6.108, 1.08], [-2.16, 7.635, 1.08], [-8.638, 6.108, 1.08], [-6.478, 7.635, 1.08], [0.0, 6.108, 1.08], [-2.16, 1.527, 1.08], [-2.16, 9.162, 3.239], [-4.319, 4.581, 3.239], [-6.478, 9.162, 3.239], [-4.319, 10.689, 3.239], [-2.16, 3.054, 3.239], [0.0, 4.581, 3.239], [-4.319, 6.108, 5.399], [-2.16, 7.635, 5.399], [-8.638, 6.108, 5.399], [-6.478, 7.635, 5.399], [0.0, 6.108, 5.399], [-2.16, 1.527, 5.399], [-2.169, 3.071, 7.512], [-4.349, 10.642, 7.55], [-0.014, 4.582, 7.558], [2.119, 3.03, 7.557], [-2.143, 9.184, 7.552], [-4.305, 4.613, 7.583], [4.21, 6.041, 9.696], [2.127, 7.645, 9.663], [0.003, 6.12, 9.69], [-6.547, 7.496, 9.675], [-4.26, 6.205, 9.688], [-2.097, 7.716, 9.788], [-4.454, 10.496, 11.799], [-2.231, 3.129, 11.741], [0.0, 4.499, 11.784], [-6.605, 8.937, 11.836], [-4.27, 4.791, 11.919], [-2.109, 9.3, 11.921], [2.183, 7.64, 13.813], [0.316, 5.582, 14.136], [3.685, 5.357, 14.164], [-3.59, 5.944, 14.213], [-6.512, 8.187, 14.582], [-2.103, 8.591, 14.537], [0.13, 8.203, 14.692], [-4.117, 8.267, 15.854], [-1.412, 6.398, 15.872], [1.712, 4.177, 15.883], [-4.907, 4.179, 16.002], [-2.019, 2.205, 16.043], [0.196, 2.477, 16.136], [-5.484, 6.388, 16.148], [-2.56, 4.377, 16.13], [-7.729, 6.376, 15.98], [-2.882, 10.229, 16.547], [2.941, 6.043, 16.706], [-0.016, 8.103, 16.868], [0.3, 5.459, 17.238], [-5.357, 9.558, 17.364], [-2.607, 7.552, 17.432], [-4.29, 5.057, 18.052], [-7.161, 7.156, 18.071], [-1.418, 3.053, 18.11], [-4.847, 7.341, 18.16], [-1.976, 5.328, 18.159], [0.926, 3.294, 18.169], [-1.366, 9.352, 18.26], [1.596, 7.241, 18.226], [-4.124, 11.372, 18.244], [-6.123, 5.55, 19.56], [-0.361, 1.473, 19.561], [-3.257, 3.508, 19.554], [-5.436, 9.551, 19.623], [0.313, 5.487, 19.574], [-2.583, 7.53, 19.664], [-3.139, 9.798, 19.74], [2.642, 5.698, 19.692], [-0.257, 7.743, 19.699], [-4.855, 7.342, 20.434], [0.91, 3.286, 20.426], [-1.964, 5.317, 20.421], [-7.44, 6.742, 21.041], [-1.682, 2.669, 21.044], [-4.562, 4.706, 21.042], [-4.846, 10.413, 21.732], [0.908, 6.333, 21.7], [-1.959, 8.378, 21.748], [-2.525, 10.639, 21.83], [3.224, 6.561, 21.815], [0.356, 8.595, 21.811], [-6.164, 8.551, 21.908], [-0.406, 4.479, 21.902], [-3.276, 6.504, 21.912], [-3.804, 8.819, 23.21], [1.944, 4.757, 23.212], [-0.925, 6.783, 23.214], [-7.448, 6.74, 23.3], [-1.686, 2.678, 23.314], [-4.557, 4.699, 23.305], [-5.129, 6.951, 23.375], [0.627, 2.892, 23.397], [-2.243, 4.928, 23.412], [-2.514, 10.62, 24.082], [3.224, 6.572, 24.085], [0.341, 8.595, 24.072], [-5.123, 10.019, 24.674], [0.633, 5.947, 24.688], [-2.234, 7.988, 24.689], [-6.83, 7.576, 25.414], [-1.101, 3.545, 25.46], [-3.95, 5.533, 25.436], [-4.52, 7.806, 25.46], [1.246, 3.731, 25.501], [-1.659, 5.786, 25.531], [-3.825, 11.812, 25.54], [1.894, 7.779, 25.566], [-0.957, 9.781, 25.577]]}, "structure_relaxed_in_r2scan": {"lattice_angstrom": [[4.319, 6.108, 0.0], [-8.638, 6.108, 0.0], [1.336, -1.356, 45.15]], "species": ["Ni", "Ni", "Si", "Ni", "Ni", "Ni", "Ni", "Si", "Si", "Si", "Si", "Si", "Si", "Si", "Si", "Ni", "Si", "Si", "Si", "Ni", "Ni", "Ni", "Ni", "Ni", "Ni", "As", "In", "In", "As", "As", "In", "In", "In", "As", "As", "As", "In", "As", "As", "In", "In", "As", "In", "As", "In", "As", "In", "As", "In", "In", "As", "In", "As", "In", "As", "In", "As", "In", "As", "In", "As", "In", "As", "In", "As", "In", "As", "In", "As", "In", "As", "In", "As", "In", "As", "In", "As", "In", "As", "In", "As", "In", "As", "In", "As", "In", "As", "As", "In", "In", "As", "In", "As", "In", "As", "In", "As", "As", "In", "As", "In", "As", "In", "As", "In", "In", "In", "As", "As", "Ni", "Ni", "Ni", "Ni", "Ni", "Ni", "Si", "Si", "Si", "Ni", "Si", "Si", "Si", "Si", "Si", "Si", "Si", "Si", "Si", "Ni", "Ni", "Ni", "Ni", "Ni", "Ni", "Ni", "Ni", "Ni", "Ni", "Ni", "Ni", "Si", "Si", "Si", "Si", "Si", "Si", "Si", "Si", "Si", "Si", "Si", "Si", "Ni", "Ni", "Ni", "Ni", "Ni", "Ni", "Ni", "Ni", "Ni", "Ni", "Ni", "Ni", "Si", "Si", "Si", "Si", "Si", "Si", "Si", "Si", "Si", "Si", "Si", "Si", "Ni", "Ni", "Ni", "Ni", "Ni", "Ni"], "cartesian_positions_angstrom": [[-1.318, 3.348, -18.275], [-7.124, 7.357, -18.244], [1.643, 7.538, -18.207], [-4.223, 5.381, -18.158], [-0.676, 7.332, -18.212], [2.176, 5.258, -18.227], [-3.578, 9.391, -18.186], [-4.165, 11.647, -18.088], [-1.22, 9.599, -18.038], [-5.88, 9.16, -17.422], [-2.913, 7.292, -17.347], [-0.024, 5.101, -17.362], [0.254, 2.499, -16.648], [-2.595, 4.498, -16.605], [-5.699, 6.552, -16.512], [-2.045, 2.288, -16.209], [-2.952, 10.354, -16.179], [2.708, 6.241, -16.197], [0.063, 8.148, -16.125], [-7.971, 6.409, -15.974], [-5.076, 4.205, -15.926], [-1.229, 6.325, -15.956], [1.609, 4.286, -15.843], [-4.374, 8.644, -15.836], [-3.709, 6.2, -15.576], [-4.799, 10.817, -14.533], [-6.604, 8.119, -14.435], [-2.188, 8.206, -14.399], [-0.08, 5.033, -14.36], [-4.164, 4.666, -13.812], [-1.99, 3.169, -13.857], [0.034, 6.18, -11.954], [-4.373, 12.071, -11.955], [-6.581, 7.578, -11.869], [-2.154, 7.673, -11.824], [-2.086, 1.522, -11.809], [-4.352, 6.183, -11.743], [0.002, 4.642, -9.767], [-4.338, 10.615, -9.746], [2.09, 3.053, -9.727], [-2.108, 9.207, -9.698], [-4.271, 4.593, -9.644], [-2.111, 3.059, -9.678], [-6.494, 7.628, -7.568], [-4.327, 12.188, -7.591], [-2.148, 7.649, -7.556], [0.004, 6.111, -7.569], [2.172, 7.628, -7.536], [-4.31, 6.131, -7.53], [-2.16, 9.162, -5.399], [-4.319, 4.581, -5.399], [-6.478, 9.162, -5.399], [-4.319, 10.689, -5.399], [-2.16, 3.054, -5.399], [0.0, 4.581, -5.399], [-4.319, 6.108, -3.239], [-2.16, 7.635, -3.239], [-8.638, 6.108, -3.239], [-6.478, 7.635, -3.239], [0.0, 6.108, -3.239], [-2.16, 1.527, -3.239], [-2.16, 9.162, -1.08], [-4.319, 4.581, -1.08], [-6.478, 9.162, -1.08], [-4.319, 10.689, -1.08], [-2.16, 3.054, -1.08], [0.0, 4.581, -1.08], [-4.319, 6.108, 1.08], [-2.16, 7.635, 1.08], [-8.638, 6.108, 1.08], [-6.478, 7.635, 1.08], [0.0, 6.108, 1.08], [-2.16, 1.527, 1.08], [-2.16, 9.162, 3.239], [-4.319, 4.581, 3.239], [-6.478, 9.162, 3.239], [-4.319, 10.689, 3.239], [-2.16, 3.054, 3.239], [0.0, 4.581, 3.239], [-4.319, 6.108, 5.399], [-2.16, 7.635, 5.399], [-8.638, 6.108, 5.399], [-6.478, 7.635, 5.399], [0.0, 6.108, 5.399], [-2.16, 1.527, 5.399], [-2.169, 3.067, 7.528], [-4.35, 10.649, 7.542], [-0.015, 4.588, 7.551], [2.116, 3.029, 7.576], [-2.143, 9.179, 7.571], [-4.304, 4.618, 7.575], [4.211, 6.038, 9.712], [2.128, 7.652, 9.665], [0.006, 6.112, 9.709], [-6.55, 7.51, 9.679], [-4.261, 6.207, 9.698], [-2.094, 7.722, 9.789], [-4.451, 10.495, 11.785], [-2.246, 3.126, 11.768], [-0.017, 4.498, 11.785], [-6.611, 8.94, 11.873], [-4.275, 4.813, 11.921], [-2.104, 9.31, 11.948], [2.202, 7.629, 13.802], [0.332, 5.573, 14.161], [3.692, 5.358, 14.161], [-3.584, 5.94, 14.24], [-6.502, 8.21, 14.582], [-2.088, 8.598, 14.537], [0.124, 8.15, 14.67], [-4.146, 8.235, 15.816], [-1.414, 6.357, 15.897], [1.709, 4.16, 15.895], [-4.91, 4.148, 15.974], [-2.018, 2.202, 16.047], [0.199, 2.45, 16.129], [-5.484, 6.362, 16.159], [-2.57, 4.359, 16.123], [-7.725, 6.35, 15.959], [-2.904, 10.222, 16.486], [2.95, 6.047, 16.694], [-0.012, 8.072, 16.838], [0.315, 5.455, 17.232], [-5.338, 9.562, 17.349], [-2.634, 7.531, 17.404], [-4.3, 5.04, 18.039], [-7.175, 7.148, 18.047], [-1.429, 3.041, 18.09], [-4.854, 7.33, 18.16], [-1.98, 5.316, 18.154], [0.909, 3.288, 18.17], [-1.376, 9.332, 18.221], [1.594, 7.233, 18.224], [-4.124, 11.373, 18.252], [-6.134, 5.54, 19.553], [-0.366, 1.479, 19.556], [-3.266, 3.498, 19.548], [-5.441, 9.535, 19.612], [0.319, 5.487, 19.566], [-2.577, 7.517, 19.637], [-3.134, 9.787, 19.728], [2.647, 5.698, 19.69], [-0.256, 7.744, 19.713], [-4.858, 7.328, 20.427], [0.913, 3.28, 20.424], [-1.977, 5.313, 20.416], [-7.438, 6.747, 21.031], [-1.685, 2.679, 21.047], [-4.555, 4.71, 21.042], [-4.844, 10.411, 21.719], [0.909, 6.34, 21.694], [-1.961, 8.374, 21.727], [-2.52, 10.632, 21.831], [3.223, 6.562, 21.815], [0.352, 8.594, 21.834], [-6.156, 8.552, 21.907], [-0.4, 4.49, 21.891], [-3.279, 6.512, 21.913], [-3.795, 8.823, 23.207], [1.945, 4.764, 23.222], [-0.926, 6.797, 23.234], [-7.439, 6.752, 23.28], [-1.677, 2.686, 23.312], [-4.555, 4.7, 23.306], [-5.116, 6.962, 23.407], [0.632, 2.901, 23.409], [-2.238, 4.938, 23.426], [-2.523, 10.63, 24.083], [3.233, 6.576, 24.083], [0.353, 8.606, 24.095], [-5.103, 10.034, 24.673], [0.647, 5.967, 24.699], [-2.229, 8.019, 24.704], [-6.818, 7.591, 25.406], [-1.089, 3.563, 25.458], [-3.952, 5.547, 25.449], [-4.507, 7.823, 25.486], [1.253, 3.746, 25.51], [-1.652, 5.818, 25.532], [-3.815, 11.844, 25.541], [1.918, 7.796, 25.589], [-0.957, 9.804, 25.594]]}}], "notes_on_the_results": {"notes": ["the chemical potentials given are in the middle of the range that the two crystals allow; the search could add or remove atoms at those, as if from a reservoir, and the interface energy includes what that gained; had the two crystals been their only source, with pure elements left over, the same cells would give about 1.5 J/m², or less if those elements reacted in turn", "at electron barriers under 0.11 eV the Fermi level is inside r²SCAN's own conduction band, whose electrons may hold the barrier up"]}, "run_times": ["structure search with the learned potential PET-MAD, 2 runs (107 to 182 atoms): 804 to 1,140 s each on 16 vCPUs (AMD EPYC).", "r²SCAN relaxation in our DFT code, 2 runs (107 to 182 atoms): 105 to 391 s each on 16 vCPUs (AMD EPYC, Intel Xeon).", "r²SCAN single point in our DFT code (107 atoms): 436 s on 16 vCPUs (AMD EPYC).", "r²SCAN single point in our DFT code (182 atoms): 247 s on 60 vCPUs (AMD EPYC)."]}